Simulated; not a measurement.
{"formula": "RhP3O9", "space_group": "Cc", "property": "electric field gradients and quadrupole couplings", "method": {"name": "r²SCAN", "program": "dft", "known_error": "In our tests on 74 crystals, 83 quadrupole couplings of various elements lay typically 10% from the measured ones, and within 25% four times in five, though small ones can be far off."}, "notes": ["The gradients are for atoms at rest. Vzz is the tensor's principal value of largest size. A coupling is the size of eQVzz/h, for the isotope's tabulated quadrupole moment Q (Stone, IAEA, INDC(NDS)-0833, 2021). A site's number counts its element's sites in the structure's order.", "The remaining notes are on the crystal's structure and ground state.", "A crystal with this formula and space group has been made, but this one began from another, predicted structure, and needn't have the same arrangement of atoms.", "In our tests on compounds of Rh, Ir, Pd, Pt or Au with oxygen or a halogen, the gap in r²SCAN was typically 30 to 50% narrower than HSE06's, which may itself be too wide."], "caution": "Some of these results are doubtful; see the notes after them.", "structure": {"cell": {"a": 13.039, "b": 6.48, "c": 9.329, "beta": 126.49}, "sites": [["Rh", "4a", 0, 0.2409, 0], ["P", "4a", 0.1356, 0.1009, 0.8198], ["P", "4a", 0.2444, 0.45, 0.7397], ["P", "4a", 0.3629, 0.0876, 0.6782], ["O", "4a", 0.0228, 0.1119, 0.8239], ["O", "4a", 0.12, 0.0282, 0.1757], ["O", "4a", 0.1543, 0.4129, 0.0863], ["O", "4a", 0.1686, 0.3257, 0.7945], ["O", "4a", 0.2627, 0.0413, 0.0057], ["O", "4a", 0.2849, 0.2889, 0.6534], ["O", "4a", 0.3547, 0.4592, 0.4106], ["O", "4a", 0.391, 0.0232, 0.3381], ["O", "4a", 0.475, 0.1406, 0.6795]], "relaxed_in": "r²SCAN", "starting_structure": "a calculated one from the Alexandria database"}, "values": {"sites": {"Rh": {"Vzz_1e21_V_per_m2": 0.96, "asymmetry": 0.41}, "P1": {"Vzz_1e21_V_per_m2": -6.07, "asymmetry": 0.51}, "P2": {"Vzz_1e21_V_per_m2": -6.45, "asymmetry": 0.94}, "P3": {"Vzz_1e21_V_per_m2": -6.76, "asymmetry": 0.54}, "O1": {"Vzz_1e21_V_per_m2": 11.0, "asymmetry": 0.43, "Vzz_axis": "at 19° to its shortest bond (to P)", "isotope": "17O", "quadrupole_coupling_size_MHz": 6.79, "highest_NQR_line_MHz": 1.97}, "O2": {"Vzz_1e21_V_per_m2": 11.5, "asymmetry": 0.42, "Vzz_axis": "at 17° to its shortest bond (to P)", "isotope": "17O", "quadrupole_coupling_size_MHz": 7.11, "highest_NQR_line_MHz": 2.07}, "O3": {"Vzz_1e21_V_per_m2": 11.7, "asymmetry": 0.45, "Vzz_axis": "at 19° to its shortest bond (to P)", "isotope": "17O", "quadrupole_coupling_size_MHz": 7.23, "highest_NQR_line_MHz": 2.09}, "O4": {"Vzz_1e21_V_per_m2": 14.8, "asymmetry": 0.3, "Vzz_axis": "at 17° to its shortest bond (to P)", "isotope": "17O", "quadrupole_coupling_size_MHz": 9.16, "highest_NQR_line_MHz": 2.7}, "O5": {"Vzz_1e21_V_per_m2": 16.0, "asymmetry": 0.14, "Vzz_axis": "towards a neighbouring P", "isotope": "17O", "quadrupole_coupling_size_MHz": 9.93, "highest_NQR_line_MHz": 2.97}, "O6": {"Vzz_1e21_V_per_m2": 15.2, "asymmetry": 0.19, "Vzz_axis": "at 15° to its shortest bond (to P)", "isotope": "17O", "quadrupole_coupling_size_MHz": 9.42, "highest_NQR_line_MHz": 2.8}, "O7": {"Vzz_1e21_V_per_m2": 11.3, "asymmetry": 0.27, "Vzz_axis": "at 15° to its shortest bond (to P)", "isotope": "17O", "quadrupole_coupling_size_MHz": 7.02, "highest_NQR_line_MHz": 2.08}, "O8": {"Vzz_1e21_V_per_m2": 11.4, "asymmetry": 0.4, "Vzz_axis": "at 16° to its shortest bond (to P)", "isotope": "17O", "quadrupole_coupling_size_MHz": 7.08, "highest_NQR_line_MHz": 2.06}, "O9": {"Vzz_1e21_V_per_m2": 11.4, "asymmetry": 0.37, "Vzz_axis": "at 17° to its shortest bond (to P)", "isotope": "17O", "quadrupole_coupling_size_MHz": 7.03, "highest_NQR_line_MHz": 2.05}}}, "ground_state": {"method": "r²SCAN", "program": "dft", "energy_above_hull_meV_per_atom": 18, "magnetic_order": "none"}, "notes_on_the_results": {"notes": ["By Löwdin's projections, O4's p orbital along the axis of Vzz holds 1.48 electrons, and the two across it 1.81 each on average; O5's p orbital along the axis of Vzz holds 1.48 electrons, and the two across it 1.83 each on average; O6's p orbital along the axis of Vzz holds 1.47 electrons, and the two across it 1.82 each on average. These counts move charge from anions to cations, so they compare only between sites with like neighbours, and to about 0.03 electron. In our tests such counts followed large changes of a gradient, but not always those of about 10%.", "Where the asymmetry is near 1, Vzz's sign and axis say little.", "The remaining notes are on the crystal's structure and ground state.", "The crystal lies 18 meV per atom above another structure of this formula, one built by analogy with a form of IrP₃O₉, in space group P-1."]}, "run_times": {"this_property": ["r²SCAN single point with electric field gradients (26 atoms, 144 k-points): 15 s on 16 vCPUs (AMD EPYC).", "r²SCAN single point (26 atoms, 144 k-points): 23 s on 16 vCPUs (AMD EPYC).", "Together these used 10 vCPU-minutes."]}}